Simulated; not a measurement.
{"formula": "NiGa", "space_group": "Pm-3m", "property": "relaxed structure and ground state", "method": {"name": "PBE", "program": "dft", "in_general": "The crystal is relaxed with density functional theory in a plane-wave PAW code, using PBE, a GGA functional, with spin. DFT starts from a learned potential's guess (PET-MAD or PET-OMat) where that lies near the starting structure, and from the starting structure too where the guess goes far. A few collinear magnetic orders are tried wherever a moment survives, and the relaxation keeps the starting symmetry unless such an order lowers it. All this is at 0 K, for perfectly ordered crystals, without zero-point energy, spin–orbit coupling, a Hubbard U or long-range dispersion forces."}, "values": {"volume_Å3_per_atom": 12.42, "density_g_per_cm3": 8.58, "formation_energy_eV_per_atom": -0.354, "band_gap_eV": 0.0, "magnetic_order": "none"}, "structure": {"cell": {"a": 2.918}, "sites": [["Ni", "1a", 0, 0, 0], ["Ga", "1b", 0.5, 0.5, 0.5]], "relaxed_in": "PBE", "starting_structure": "a measured one from the Crystallography Open Database", "before_relaxation": {"space_group": "Pm-3m", "cell": {"a": 2.886}, "sites": [["Ni", "1a", 0, 0, 0], ["Ga", "1b", 0.5, 0.5, 0.5]]}}, "measured": ["Measured at an unlisted temperature: a = 2.886 Å (Guérin and Guivarc’h, Journal of Applied Physics 66, 2122, 1989; COD 1523760). The relaxed volume is 3.4% larger."], "notes_on_the_results": {"notes": ["Relaxed NiGa: space group Pm-3m, 2 atoms in the primitive cell, 12.42 Å³ per atom, 8.58 g/cm³", "Neighbours: Ni has 8 Ga at 2.53 Å and 6 Ni at 2.92 Å. Ga has 8 Ni at 2.53 Å and 6 Ga at 2.92 Å.", "Formation energy: −0.354 eV per atom, from ferromagnetic fcc Ni (space group Fm-3m) and α-Ga (space group Cmce).", "Magnetism: no moments. No lower state came from starting with parallel spins.", "Band gap (PBE): none, so it is a metal. The density of states at the Fermi level, averaged over about 0.1 eV, is 0.44 per eV per atom."]}, "run_times": {"this_calculation": ["PBE single point, 4 runs (2 atoms): from 3 s (500 k-points, spin-polarised) to 3 s (2,000 k-points, spin-polarised, light settings) on 4 vCPUs (AMD EPYC), summing to 12 s.", "PBE relaxation, 2 runs (2 atoms): 4 s (3,456 k-points, 5 steps) and 5 s (8,788 k-points, 4 steps) on 4 vCPUs (AMD EPYC).", "PBE single point with band energies (2 atoms, 2,048 k-points, bands at 288 k-points): 5 s on 4 vCPUs (Intel Xeon).", "Together these used 1.7 vCPU-minutes."]}}